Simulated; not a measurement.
{"formula": "Sc6RhTe2", "space_group": "P-62m", "property": "shifts of the vibrations at Γ with pressure", "method": {"name": "harmonic modes at Γ, from force constants by displacements in r²SCAN, in cells with 2% less and more volume, with the shape and atoms relaxed, in the same magnetic order", "program": "The DFT code, with our own scripts for the modes and their slopes", "known_error": "In our only test on a metal, Sb, the slope was nearly twice the measured one, while in 14 insulators without moments, half of 62 measured slopes, all under 10 cm⁻¹ per GPa, were met within 0.4."}, "notes": ["A Grüneisen parameter is −d ln ν/d ln V, and a slope is that times the frequency over the bulk modulus, both at zero pressure and 0 K.", "Under 50 cm⁻¹ neither a Grüneisen parameter nor a slope counts as a value, since a small error in the forces can change them much.", "In our tests, two codes' Grüneisen parameters differed by up to 0.15 for lines above 170 cm⁻¹, and mostly by up to 0.4 for those from 90 to 150, and none under 90 was compared. For a line near 90 cm⁻¹ that pressure softens fast, they were −5.9 and −4.4.", "In our tests on 20 non-magnetic metals in r²SCAN, 1.5 times the k-points along each axis changed the highest line's Grüneisen parameter by 3% or less in 18, and by 10 and 14% in the other two.", "The k-points can move a metal's low modes far: in our tests a denser mesh raised one by half in one metal, and made a large imaginary one real in another.", "The values leave out spin–orbit coupling."], "caution": "Some of these results are doubtful; see the notes after them.", "structure": {"cell": {"a": 7.769, "c": 3.795}, "sites": [["Sc", "3f", 0.391, 0, 0], ["Sc", "3g", 0.7591, 0, 0.5], ["Rh", "1a", 0, 0, 0], ["Te", "2d", "1/3", "2/3", 0.5]], "relaxed_in": "r²SCAN", "starting_structure": "a measured one from the Crystallography Open Database"}, "values": {"highest_mode_slope_cm-1_per_GPa": 4.0, "highest_mode_gruneisen_parameter": 1.21, "least_gruneisen_parameter_of_modes_from_50_cm-1": 1.0, "modes": [{"frequency_cm-1": 32, "symmetry": "E′", "allowed_in": "Raman and infrared", "gruneisen_parameter": null, "slope_cm-1_per_GPa": null, "kinetic_energy_and_motion": "Rh 72%, Sc 19%"}, {"frequency_cm-1": 97, "symmetry": "A1″", "allowed_in": "neither Raman nor infrared", "gruneisen_parameter": 1.8, "slope_cm-1_per_GPa": 2.2, "kinetic_energy_and_motion": "Te 100%"}, {"frequency_cm-1": 99, "symmetry": "E′", "allowed_in": "Raman and infrared", "gruneisen_parameter": 1.3, "slope_cm-1_per_GPa": 1.7, "kinetic_energy_and_motion": "Te 72%, Sc 20%"}, {"frequency_cm-1": 106, "symmetry": "A2″", "allowed_in": "infrared", "gruneisen_parameter": 1.0, "slope_cm-1_per_GPa": 1.4, "kinetic_energy_and_motion": "Te 45%, Rh 42%"}, {"frequency_cm-1": 138, "symmetry": "E′", "allowed_in": "Raman and infrared", "gruneisen_parameter": 2.0, "slope_cm-1_per_GPa": 3.5, "kinetic_energy_and_motion": "Sc 62%, Te 38%"}, {"frequency_cm-1": 147, "symmetry": "A2′", "allowed_in": "neither Raman nor infrared", "gruneisen_parameter": 2.5, "slope_cm-1_per_GPa": 4.8, "kinetic_energy_and_motion": "Sc 100%; stretches Sc–Te"}, {"frequency_cm-1": 151, "symmetry": "A2″", "allowed_in": "infrared", "gruneisen_parameter": 1.7, "slope_cm-1_per_GPa": 3.3, "kinetic_energy_and_motion": "Sc 54%, Rh 40%"}, {"frequency_cm-1": 152, "symmetry": "E″", "allowed_in": "Raman", "gruneisen_parameter": 1.2, "slope_cm-1_per_GPa": 2.4, "kinetic_energy_and_motion": "Sc 100%"}, {"frequency_cm-1": 162, "symmetry": "A1′", "allowed_in": "Raman", "gruneisen_parameter": 1.3, "slope_cm-1_per_GPa": 2.7, "kinetic_energy_and_motion": "Sc 100%"}, {"frequency_cm-1": 180, "symmetry": "E′", "allowed_in": "Raman and infrared", "gruneisen_parameter": 2.59, "slope_cm-1_per_GPa": 6.0, "kinetic_energy_and_motion": "Sc 68%, Te 32%; stretches Sc–Te"}, {"frequency_cm-1": 189, "symmetry": "E′", "allowed_in": "Raman and infrared", "gruneisen_parameter": 1.9, "slope_cm-1_per_GPa": 4.6, "kinetic_energy_and_motion": "Sc 95%; stretches Sc–Te"}, {"frequency_cm-1": 193, "symmetry": "E″", "allowed_in": "Raman", "gruneisen_parameter": 1.54, "slope_cm-1_per_GPa": 3.9, "kinetic_energy_and_motion": "Sc 100%; stretches Sc–Te"}, {"frequency_cm-1": 200, "symmetry": "A2″", "allowed_in": "infrared", "gruneisen_parameter": 1.6, "slope_cm-1_per_GPa": 4.1, "kinetic_energy_and_motion": "Sc 91%; stretches Sc–Te"}, {"frequency_cm-1": 202, "symmetry": "A2′", "allowed_in": "neither Raman nor infrared", "gruneisen_parameter": 1.75, "slope_cm-1_per_GPa": 4.6, "kinetic_energy_and_motion": "Sc 100%; stretches Sc–Te"}, {"frequency_cm-1": 226, "symmetry": "E′", "allowed_in": "Raman and infrared", "gruneisen_parameter": 1.44, "slope_cm-1_per_GPa": 4.2, "kinetic_energy_and_motion": "Sc 93%; stretches Sc–Te"}, {"frequency_cm-1": 258, "symmetry": "A1′", "allowed_in": "Raman", "gruneisen_parameter": 1.21, "slope_cm-1_per_GPa": 4.0, "kinetic_energy_and_motion": "Sc 100%"}], "bulk_modulus_GPa": 77, "percent_change_of_axes_for_1_percent_of_volume": {"a": 0.3, "c": 0.39}}, "ground_state": {"method": "r²SCAN", "program": "dft", "energy_above_hull_meV_per_atom": 0, "magnetic_order": "ferromagnetic", "kind_of_order_is_decided_in_this_method": false}, "notes_on_the_results": {"notes": ["In frozen waves, with the same functional and other k-points, the mode nearest to the one at 32 cm⁻¹ lies at 27i, so that frequency is doubtful.", "If it's really a metal, free electrons largely hide the infrared lines.", "Its harmonic spectrum, by frozen waves, has a mode of 58i cm⁻¹ at M, so the crystal may distort at 0 K, and all of this is for the undistorted structure. r²SCAN can invent an imaginary mode in a magnetic metal: in our test it gave a stable ferromagnet (hcp Co) a large one, in two programs.", "The remaining notes are on the crystal's structure and ground state.", "The magnetic order is undecided, since the lowest states are too close to rank with confidence. DFT often gives a metal weak moments that the real one lacks, so this one's may not be real."]}, "run_times": {"this_property": ["r²SCAN relaxation in a fixed cell, 5 runs (9 atoms, 637 k-points, spin-polarised): from 27 s (1 step) to 60 s (4 steps) on 16 vCPUs, summing to 3.6 min.", "r²SCAN finite-difference Γ-point phonons with their ground state, 3 runs (9 atoms, 637 k-points, spin-polarised): 5.6 to 14 min each on 16 vCPUs, summing to 30 min.", "Together these used 8.9 vCPU-hours."]}}